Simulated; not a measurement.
{"formula": "Sc4InSbN2", "space_group": "P-6m2", "property": "Mössbauer parameters", "of": {"nucleus": "121Sb"}, "method": {"name": "r²SCAN", "program": "dft", "known_error": "In our tests its isomer shifts missed 16 measured ones by 0.5 mm/s on average, and its quadrupole couplings missed 83 measured ones of various elements, three of them Sb's, by 10% in the median."}, "notes": ["The parameters are for atoms at rest. Velocities are for the γ ray of 37.13 keV. The coupling is eQVzz, for the ground level's tabulated quadrupole moment Q of −543 mb (Stone, IAEA, INDC(NDS)-0833, 2021).", "The isomer shift is against InSb, from the density at the nucleus by a straight line that is fitted to the measured shifts of 16 sites. In our tests that line put InSb itself at +0.47 mm/s, and not at zero. How well it ranks similar crystals hasn't been tested.", "Spin–orbit coupling is left out, which can move the gradients at and beside In and Sb. In our tests it moved some heavy elements' by next to nothing, and Bi's in Bi₂Se₃ by over half."], "structure": {"cell": {"a": 3.306, "c": 14.374}, "sites": [["Sc", "2g", 0, 0, 0.337], ["Sc", "2h", "1/3", "2/3", 0.1728], ["In", "1a", 0, 0, 0], ["Sb", "1d", "1/3", "2/3", 0.5], ["N", "2i", "2/3", "1/3", 0.2561]], "relaxed_in": "r²SCAN", "starting_structure": "a calculated one from the Open Quantum Materials Database"}, "values": {"sites": {"Sb": {"isomer_shift_mm_per_s": -0.39, "quadrupole_coupling_mm_per_s": 13.44, "Vzz_1e21_V_per_m2": -30.7, "asymmetry": 0, "Vzz_axis": "along c"}}}, "ground_state": {"method": "r²SCAN", "program": "dft", "energy_above_hull_meV_per_atom": 138, "magnetic_order": "none"}, "notes_on_the_results": {"notes": ["By Löwdin's projections, Sb's valence shell holds 1.65 s and 3.66 p electrons, of which the p orbital along the axis of Vzz holds 1.45 electrons, and the two across it 1.10 each on average. These counts move charge from anions to cations, so they compare only between sites with like neighbours, and to about 0.03 electron. In our tests such counts followed large changes of a gradient, but not always those of about 10%. In a few test crystals an s electron was worth about −19 mm/s of shift, and a p electron +1."]}, "run_times": {"this_property": ["r²SCAN single point with electric field gradients (8 atoms, 3,750 k-points): 24 s on 16 vCPUs (Intel Xeon).", "r²SCAN single point with electric field gradients (8 atoms, 1,805 k-points): 59 s on 4 vCPUs (Intel Xeon).", "r²SCAN single point (8 atoms, 900 k-points): 34 s on 4 vCPUs (Intel Xeon).", "Together these used 13 vCPU-minutes."]}}